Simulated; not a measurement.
{"material": "amorphous In₇₀Hf₃₀ oxide", "nominal_atomic_percent": {"Hf": 11.32, "In": 26.42, "O": 62.26}, "how_its_cells_were_made": "The learned potential PET-MAD-S 1.6 cooled 6 melts of about 98 atoms (starting temperature 4300 to 4500 K) at 94 to 300 K/ps, with its pressure corrected to DFT's, to 45% of their starting temperature, and then to 300 K in a few ps. VASP, in r²SCAN+rVV10 without spin, then relaxed each glass's atoms and volume at 0 K. Springs kept the hot anions from pairing. So fast a quench leaves more disorder than a real glass has, and the composition may really crystallise or unmix.", "cell": "Number 6 of 6. One cell's values scatter about the glass's.", "atoms_in_the_cell": {"Hf": 11, "In": 26, "O": 61}, "structure": {"method": "A learned potential's quench, last relaxed in r²SCAN+rVV10 by our DFT code.", "cubic_cell_side_angstrom": 10.896, "positions_angstrom": {"Hf": [[4.13, 10.5, 9.86], [9.29, 7.87, 10.13], [7.19, 5.73, 9.25], [2.52, 7.28, 6.13], [7.04, 9.99, 3.73], [2.5, 1.51, 4.49], [8.46, 4.33, 5.5], [5.72, 5.01, 1.18], [0.12, 9.81, 4.56], [5.35, 0.5, 6.89], [10.27, 2.37, 3.42]], "In": [[9.53, 10.48, 1.32], [2.48, 4.87, 9.44], [0.6, 2.03, 10.09], [6.12, 2.65, 4.08], [2.81, 3.52, 1.91], [4.12, 3.87, 6.32], [10.88, 5.2, 0.83], [8.78, 8.08, 6.2], [2.54, 6.93, 2.2], [4.83, 7.68, 8.38], [3.82, 9.39, 4.42], [8.38, 7.16, 2.77], [8.3, 2.41, 8.81], [0.02, 5.87, 4.32], [7.32, 9.93, 9.16], [0.44, 2.81, 6.78], [8.65, 0.78, 6.01], [2.08, 8.05, 10.01], [0.63, 10.01, 7.89], [8.3, 3.06, 1.0], [5.55, 1.34, 1.17], [5.32, 3.12, 9.48], [1.84, 10.56, 1.64], [10.68, 5.99, 7.92], [5.79, 6.62, 5.44], [5.94, 8.46, 0.98]], "O": [[2.24, 8.6, 1.11], [0.33, 1.1, 4.95], [8.86, 5.52, 3.9], [4.32, 8.38, 10.31], [9.1, 9.89, 10.29], [6.24, 0.8, 3.03], [6.57, 3.47, 2.23], [7.27, 7.97, 4.7], [4.52, 3.14, 0.57], [1.38, 2.2, 2.82], [3.94, 2.59, 3.57], [6.92, 2.04, 10.54], [7.52, 4.84, 0.18], [3.82, 0.28, 5.62], [6.02, 10.37, 0.0], [7.9, 9.13, 2.03], [1.61, 3.59, 0.13], [4.63, 1.22, 8.74], [3.6, 0.45, 0.72], [6.5, 4.65, 5.11], [8.38, 8.36, 8.18], [5.27, 5.52, 10.12], [5.39, 9.73, 8.23], [6.96, 3.92, 8.36], [5.54, 2.36, 6.13], [5.26, 9.13, 2.99], [7.22, 7.68, 10.29], [3.81, 3.88, 8.33], [6.39, 6.69, 2.06], [1.14, 5.47, 2.64], [3.86, 5.72, 5.59], [2.2, 10.51, 3.71], [8.99, 10.48, 4.23], [9.92, 10.0, 6.52], [2.37, 9.93, 9.09], [2.35, 2.81, 5.98], [3.85, 5.37, 1.97], [0.94, 6.09, 6.18], [1.59, 6.18, 10.76], [2.51, 7.7, 4.11], [6.24, 6.51, 7.54], [9.08, 1.4, 2.07], [2.84, 6.93, 8.23], [1.51, 9.11, 6.14], [0.06, 9.75, 2.58], [9.27, 5.93, 9.44], [9.98, 3.83, 2.06], [4.45, 8.22, 6.1], [6.69, 10.63, 5.62], [10.15, 7.89, 4.53], [9.21, 2.75, 6.94], [0.77, 4.22, 8.36], [0.46, 0.34, 0.31], [10.56, 3.83, 4.94], [9.65, 2.92, 10.24], [0.52, 1.21, 8.18], [8.3, 2.44, 4.53], [0.16, 8.04, 8.93], [7.48, 0.72, 7.88], [9.01, 5.91, 6.64], [9.74, 7.04, 1.07]]}}, "density": {"method": "The volume that VASP's r²SCAN+rVV10 gave after the learned potential's quench.", "known_error": "It was 4% from the measured density (root mean square) in 45 oxide glasses and dense films.", "g_per_cm3": 7.61}, "thermal_conductivity": {"method": "Calculated by the harmonic theory of Allen and Feldman, in r²SCAN+rVV10 without spin, by our plane-wave PAW DFT code. That relaxed the cell's atoms again at its volume, to 0.003 eV/Å, and found its force constants by perturbation theory, at 500 eV and Γ. They were interpolated to 4×4×4 wavevectors, with the long-ranged forces of the Born charges. A mode's diffusivity sums its couplings to the others by the heat flux, and we gave that sum's delta function a Gaussian's standard deviation of 1 meV, which is four spacings of the lower half of the modes. The modes have Bose–Einstein statistics, and the structure is frozen at every temperature. Anharmonicity, the long free paths of sound waves, any electrons' heat and a film's interfaces are left out.", "known_error": "It usually reads low, and it failed its check on films. For about 55 bulk oxide glasses at room temperature, it gave a median 0.8 of the measured value, and 0.65 to 1.1 for eight in ten. About a quarter of those were measured as diffusivities, which we multiplied by our own heat capacities. For 19 oxide and nitride films the median was 0.8 too, but that range was 0.5 to 1.6, and it predicted the changes between one laboratory's films no better than assuming none. In–Zn and In–Ga–Zn oxides read 0.45 to 0.75, and no oxide of Hf or Zr could be checked. Other temperatures are nearly unchecked, and the cold values can be much lower still, as Si₃N₄'s was at 100 K.", "at_300_k_w_per_m_k": 0.795, "along_x_y_and_z_at_300_k_w_per_m_k": [0.759, 0.825, 0.801], "by_temperature_w_per_m_k": {"100 K": 0.438, "150 K": 0.578, "200 K": 0.677, "250 K": 0.746, "300 K": 0.795, "400 K": 0.853, "500 K": 0.885, "600 K": 0.904}}, "dielectric_response": {"method": "Perturbation theory in r²SCAN+rVV10 by our DFT code, on a shifted 2×2×2 mesh, with the ions' part from the harmonic modes at Γ. One soft mode can dominate that part in a cell.", "known_error": "These weren't themselves checked against measurements. In 356 oxide cells both constants were a median 2% above those of a method in VASP, whose static constant erred by about 25% against measured oxides. That one was 1.6 to 1.8 times too high for five of nine films with much La or Zr, and only 0.4 to 0.6 of the four highest measured constants, those of Nb₂O₅, SrTa₂O₆, LaLuO₃ and a bismuth borate.", "electronic_dielectric_constant": 4.34, "static_dielectric_constant": 17.5, "mean_born_charges_e": {"Hf": 4.93, "In": 3.32, "O": -2.31}}, "notes_on_the_results": {"remarks": ["1 of the 6 melts showed Bragg peaks at first, and ended amorphous only when cooled again, faster."]}, "run_times": ["r²SCAN+rVV10 relaxation, perturbation theory with a field and Allen–Feldman sums in our DFT code (98 atoms): 638 s on 16 vCPUs (AMD EPYC)."]}